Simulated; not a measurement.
{"material": "amorphous SiO₂/largely crystalline HfO₂ with an oxide layer of 50% Gd and 50% Ho", "family": "dipole layers between amorphous silica and largely crystalline hafnia", "design": {"dopant": "Ho", "codopant": "Gd", "share": 50}, "added_cations_1e14_per_cm2": {"Gd": 3.63, "Ho": 3.63}, "method": "Learned potentials made this structure. NEP89 quenched the two films, and PET-MAD relaxed them, and then, with every mass set to 25 u, melted the middle of the stack at 5000 K, held it at 3200 K for 4.5 ps, cooled it to 1400 K in 9 ps and then to 100 K, and relaxed it. r²SCAN in VASP at 420 eV (PAW, Γ point, dipole correction) then relaxed it for up to 12 steps, towards 0.12 eV/Å. Atoms tagged 0 stayed where the potentials put them, and those tagged 2 moved as one body. A threshold shift is the vacuum step of a blank, which is the same stack with a layer of HfO₂, less this stack's. The learned potential is poor for open 4f shells, so it melted Y in place of Gd, and only the DFT relaxation tells the two apart. There Gd is trivalent, with its 4f electrons held in the core, so their levels are left out of the gap. The learned potential is poor for open 4f shells, so it melted Y in place of Ho, and only the DFT relaxation tells the two apart. There Ho is trivalent, with its 4f electrons held in the core, so their levels are left out of the gap. Our DFT code has no PAW file of Eu, Gd or Yb with 4f in the core, so VASP calculated these cells. The undoped ones are our DFT code's.", "check_against_measurements": "This method missed its check: for six elements, differences between mean shifts were 0.32 V off, where 0.25 was allowed and predicting no change gives 0.44. That supports a large change's direction, and not its size. The other quantities are unchecked. Measured with Gd alone, in other stacks: about −0.35 V from a cap of unknown dose, though +0.11 V without the gate's silicon overlayer (Caraveo-Frescas et al., Applied Physics Letters, 2012). No measured shift was compared for Ho.", "limits": "There is no silicon channel, gate metal or fixed charge, and the layer was put at the interface by hand. The potentials have no explicit long-range electrostatics. PET-MAD's energies favour large dipoles more than r²SCAN's do, so it probably exaggerates differences between layers. The slab's free faces can set its gap. The melt's height is fixed by an assumed volume for each oxide, which the added thickness mostly repeats.", "note": "This is one small glass. Its step scatters from glass to glass by 0.6 to 1.2 V, depending on the layer, so only the mean of many is a prediction. A state's shares are of its weight inside VASP's PAW spheres, and another division would give other shares.", "caution": "Some of these results are doubtful; see the notes after them.", "zero_of_the_shifts": "The blank only adds HfO₂ to HfO₂, which should shift nothing, yet its vacuum step lies 0.26 ± 0.05 V from that of the stack with no layer, for an unknown cause. So the zero of these shifts is unsure by about that much, and those from the blank were mostly more negative than the measured ones.", "threshold_shift_of_all_cells_V": {"mean": -0.358, "standard_error": 0.07, "cells": 127, "mean_from_the_stack_with_no_layer": -0.099}, "r2SCAN": {"vacuum_step_hafnia_less_silica_eV": -1.23, "slab_gap_eV": 4.207, "highest_filled_state_shares": {"O": 0.86, "Si": 0.0, "Hf": 0.01, "Gd": 0.01, "Ho": 0.13}, "lowest_empty_state_shares": {"O": 0.13, "Si": 0.0, "Hf": 0.86, "Gd": 0.0, "Ho": 0.0}, "threshold_shift_V": -0.06, "largest_force_left_eV_per_angstrom": 0.414, "dopants": {"Gd": {"effective_coordination_number": 4.88, "oxygen_bond_angstrom": 2.285, "share_of_its_oxygens_on_Si": 0.53, "share_of_its_oxygens_on_Hf": 0.41}, "Ho": {"effective_coordination_number": 4.79, "oxygen_bond_angstrom": 2.213, "share_of_its_oxygens_on_Si": 0.67, "share_of_its_oxygens_on_Hf": 0.28}}, "Si_O_Si_bridges": 40, "oxygens_on_one_Si": 16, "O_O_bonds": 0}, "structure_from_the_learned_potentials": {"cell_angstrom": [10.5, 10.5, 29.0], "elements": "O O O Si O Si Si Si Si O O O Si O O Si O O Si O Si O O Si O Si O Si O Si O O O O O Si O O Si O Si O O O O O O Si O O O O O O O Si O Si Si Si Si O Si O O O O O Si O O O O Hf O Hf Hf O O O O O O O O O Hf Hf O O O Hf O Hf O O O O Hf O Hf O O O Hf O Hf Hf O O O O Hf Hf Hf O Hf Hf O Hf O O O Hf Hf Hf O O O Hf O Hf O O O O O O O O Hf O O O O Gd O O Gd O O O O O Gd O O Ho O Gd Ho O Ho Ho", "tags": "10100111100101111100001100001000111111010101001000010001111010110101010022122122122221112121112222212211211121221221111211112212122111212111122211111111111111111111", "positions_angstrom": [[3.114, 5.736, 9.734], [8.64, 5.703, 7.508], [1.934, 9.863, 9.311], [5.654, 4.928, 6.699], [6.681, 10.021, 8.808], [5.686, 0.756, 9.045], [0.776, 2.624, 10.888], [3.124, 4.238, 15.454], [1.799, 4.924, 9.181], [6.353, 4.644, 8.145], [8.553, 8.902, 7.39], [10.155, 1.453, 14.74], [1.719, 0.686, 8.489], [5.405, 1.295, 12.747], [6.289, 6.304, 11.588], [8.767, 9.065, 11.583], [4.34, 0.043, 9.601], [9.3, 10.179, 12.662], [2.967, 1.622, 5.92], [2.766, 3.223, 5.609], [8.082, 9.222, 8.888], [2.188, 3.916, 7.978], [7.665, 7.672, 9.381], [9.616, 10.458, 14.262], [8.873, 7.211, 5.361], [7.969, 4.474, 8.355], [9.904, 9.843, 5.349], [2.728, 4.519, 6.563], [9.645, 2.414, 10.892], [0.227, 0.651, 5.89], [0.451, 7.987, 6.731], [4.494, 1.259, 5.427], [7.165, 3.237, 11.943], [9.058, 9.738, 10.074], [8.349, 4.471, 9.897], [3.572, 7.275, 9.331], [1.402, 1.813, 9.645], [5.187, 7.42, 9.482], [8.563, 2.838, 5.967], [2.846, 0.045, 11.84], [8.208, 5.837, 5.938], [6.23, 1.762, 10.165], [2.876, 1.287, 7.514], [4.496, 3.338, 11.542], [8.455, 3.114, 7.581], [5.592, 3.574, 5.833], [1.402, 2.583, 12.341], [9.53, 8.482, 6.177], [0.432, 0.506, 7.506], [6.58, 5.996, 5.89], [1.726, 0.815, 5.228], [1.689, 3.504, 15.315], [4.114, 5.325, 6.824], [0.811, 6.047, 8.517], [7.326, 1.817, 5.552], [6.513, 7.532, 10.518], [8.09, 10.269, 14.9], [3.106, 9.853, 10.462], [7.682, 8.782, 15.337], [1.43, 6.865, 7.265], [5.79, 2.346, 11.624], [1.761, 5.754, 6.114], [8.581, 3.578, 11.239], [0.999, 4.265, 10.414], [8.563, 4.352, 5.282], [6.344, 9.839, 17.984], [5.712, 1.647, 7.666], [3.146, 8.217, 10.583], [5.797, 2.002, 6.095], [9.504, 7.643, 11.814], [2.737, 7.598, 7.895], [9.898, 2.016, 5.586], [8.18, 3.088, 21.958], [9.654, 10.087, 23.343], [3.88, 9.143, 19.479], [9.655, 3.087, 23.343], [1.816, 8.337, 22.24], [6.564, 8.219, 20.106], [0.45, 4.835, 23.711], [2.929, 6.587, 21.955], [9.42, 5.23, 16.533], [5.65, 6.589, 21.762], [8.508, 1.338, 23.772], [3.257, 4.837, 23.77], [8.178, 6.59, 21.959], [4.69, 1.475, 18.688], [6.043, 3.603, 15.622], [2.652, 8.345, 18.214], [0.449, 8.338, 23.714], [8.568, 8.441, 16.683], [5.649, 10.087, 21.762], [5.427, 10.357, 19.651], [4.41, 4.545, 19.52], [0.298, 6.412, 19.67], [0.403, 3.086, 21.755], [5.698, 1.336, 23.718], [2.932, 3.087, 21.955], [8.509, 8.339, 23.772], [4.403, 3.086, 23.345], [8.308, 7.618, 14.425], [7.067, 1.338, 22.247], [3.256, 1.338, 23.768], [3.688, 8.569, 16.493], [9.294, 4.546, 12.343], [7.068, 4.838, 22.245], [1.433, 6.571, 17.981], [5.57, 6.376, 19.651], [0.44, 10.312, 19.519], [0.4, 10.086, 21.756], [6.928, 4.914, 20.017], [0.401, 6.588, 21.756], [8.51, 4.84, 23.771], [4.947, 6.994, 16.249], [7.065, 8.338, 22.248], [1.819, 4.835, 22.24], [10.287, 1.491, 18.449], [2.894, 4.902, 18.198], [5.806, 2.997, 19.376], [9.715, 4.507, 19.326], [4.4, 10.086, 23.346], [1.279, 8.288, 19.986], [6.792, 3.687, 17.648], [1.702, 4.893, 20.049], [8.252, 5.136, 18.065], [1.817, 1.337, 22.239], [9.654, 6.588, 23.343], [9.019, 6.903, 18.92], [5.698, 4.836, 23.716], [1.779, 3.249, 17.968], [4.401, 6.586, 23.346], [5.653, 3.086, 21.761], [7.86, 8.578, 18.53], [6.576, 6.609, 17.788], [6.806, 1.41, 20.163], [3.256, 8.337, 23.768], [2.526, 6.038, 12.677], [0.449, 1.338, 23.711], [5.688, 5.902, 14.728], [1.452, 9.912, 17.794], [9.114, 9.662, 19.45], [0.573, 2.968, 19.503], [2.928, 10.087, 21.956], [8.178, 10.088, 21.959], [5.697, 8.337, 23.721], [7.734, 4.091, 14.688], [9.974, 3.813, 14.608], [0.129, 9.375, 14.926], [3.088, 0.898, 15.344], [7.699, 5.921, 13.339], [7.095, 8.742, 11.557], [4.079, 6.697, 18.262], [1.623, 1.336, 20.211], [6.025, 1.751, 15.612], [4.163, 3.772, 14.279], [4.931, 0.106, 16.242], [4.113, 3.857, 16.789], [10.448, 5.884, 14.114], [10.296, 7.284, 15.65], [6.079, 8.635, 15.547], [1.284, 1.301, 16.384], [4.372, 5.272, 12.495], [3.066, 5.826, 15.914], [3.294, 1.673, 13.163], [0.549, 6.107, 12.054]]}, "structure_after_r2SCAN": {"cell_angstrom": [10.5, 10.5, 29.0], "elements": "O O O Si O Si Si Si Si O O O Si O O Si O O Si O Si O O Si O Si O Si O Si O O O O O Si O O Si O Si O O O O O O Si O O O O O O O Si O Si Si Si Si O Si O O O O O Si O O O O Hf O Hf Hf O O O O O O O O O Hf Hf O O O Hf O Hf O O O O Hf O Hf O O O Hf O Hf Hf O O O O Hf Hf Hf O Hf Hf O Hf O O O Hf Hf Hf O O O Hf O Hf O O O O O O O O Hf O O O O Gd O O Gd O O O O O Gd O O Ho O Gd Ho O Ho Ho", "tags": "10100111100101111100001100001000111111010101001000010001111010110101010022122122122221112121112222212211211121221221111211112212122111212111122211111111111111111111", "positions_angstrom": [[3.115, 5.735, 9.739], [8.64, 5.703, 7.508], [1.887, 9.864, 9.34], [5.654, 4.928, 6.699], [6.681, 10.021, 8.808], [5.661, 0.736, 9.034], [0.664, 2.641, 10.786], [2.815, 4.541, 15.265], [1.794, 4.928, 9.173], [6.353, 4.644, 8.145], [8.553, 8.902, 7.39], [9.742, 1.825, 14.442], [1.719, 0.686, 8.489], [5.347, 1.245, 12.925], [6.16, 6.31, 11.414], [8.698, 9.094, 11.537], [4.304, -0.02, 9.494], [9.133, 10.275, 12.567], [2.967, 1.622, 5.92], [2.766, 3.223, 5.609], [8.082, 9.222, 8.888], [2.188, 3.916, 7.978], [7.666, 7.665, 9.351], [9.296, 10.792, 14.119], [8.873, 7.211, 5.361], [7.969, 4.474, 8.355], [9.904, 9.843, 5.349], [2.728, 4.519, 6.563], [9.554, 2.414, 10.793], [0.227, 0.651, 5.89], [0.451, 7.987, 6.731], [4.494, 1.259, 5.427], [7.198, 3.078, 12.019], [9.056, 9.75, 10.05], [8.252, 4.469, 9.923], [3.557, 7.28, 9.308], [1.38, 1.838, 9.599], [5.165, 7.475, 9.329], [8.563, 2.838, 5.967], [2.923, 0.112, 11.79], [8.208, 5.837, 5.938], [6.116, 1.657, 10.27], [2.876, 1.287, 7.514], [4.549, 3.329, 11.652], [8.455, 3.114, 7.581], [5.592, 3.574, 5.833], [1.247, 2.582, 12.242], [9.53, 8.482, 6.177], [0.432, 0.506, 7.506], [6.58, 5.996, 5.89], [1.726, 0.815, 5.228], [1.445, 3.716, 15.032], [4.114, 5.325, 6.824], [0.811, 6.047, 8.517], [7.326, 1.817, 5.552], [6.441, 7.554, 10.396], [7.73, 10.53, 14.677], [3.109, 9.844, 10.437], [7.468, 8.984, 15.088], [1.43, 6.865, 7.265], [5.793, 2.266, 11.75], [1.761, 5.754, 6.114], [8.526, 3.568, 11.255], [0.933, 4.272, 10.364], [8.563, 4.352, 5.282], [5.956, 10.427, 17.583], [5.712, 1.647, 7.666], [3.174, 8.209, 10.592], [5.797, 2.002, 6.095], [9.446, 7.674, 11.738], [2.737, 7.598, 7.895], [9.898, 2.016, 5.586], [7.745, 3.723, 21.603], [9.219, 10.722, 22.988], [3.636, 9.529, 19.21], [9.22, 3.722, 22.988], [1.381, 8.972, 21.884], [6.211, 8.831, 19.776], [0.014, 5.47, 23.355], [2.494, 7.222, 21.6], [9.07, 5.746, 16.417], [5.215, 7.224, 21.406], [8.073, 1.974, 23.416], [2.822, 5.472, 23.414], [7.743, 7.226, 21.604], [4.101, 2.132, 18.757], [5.748, 4.095, 15.538], [2.366, 8.929, 17.882], [0.014, 8.973, 23.358], [8.288, 8.711, 16.462], [5.214, 10.723, 21.407], [5.024, 10.973, 19.271], [3.982, 5.196, 19.276], [-0.109, 7.054, 19.346], [-0.032, 3.722, 21.4], [5.263, 1.972, 23.363], [2.497, 3.723, 21.599], [8.074, 8.975, 23.416], [3.968, 3.721, 22.99], [8.246, 7.95, 14.174], [6.632, 1.974, 21.892], [2.821, 1.973, 23.413], [3.412, 9.022, 16.132], [9.218, 4.587, 12.326], [6.633, 5.473, 21.89], [0.99, 7.251, 17.604], [5.097, 7.029, 19.34], [0.062, 10.924, 19.189], [-0.035, 10.721, 21.401], [6.476, 5.583, 19.736], [-0.034, 7.223, 21.401], [8.075, 5.475, 23.415], [4.56, 7.397, 15.966], [6.63, 8.974, 21.893], [1.384, 5.471, 21.884], [9.857, 2.053, 18.124], [2.487, 5.449, 17.931], [5.329, 3.606, 19.198], [9.275, 5.12, 19.138], [3.965, 10.722, 22.991], [0.917, 8.89, 19.654], [6.424, 4.267, 17.499], [1.282, 5.545, 19.707], [7.815, 5.75, 17.928], [1.382, 1.973, 21.884], [9.219, 7.223, 22.987], [8.569, 7.501, 18.734], [5.263, 5.472, 23.36], [1.214, 3.965, 17.588], [3.966, 7.221, 22.99], [5.218, 3.722, 21.406], [7.447, 9.198, 18.206], [6.127, 7.158, 17.507], [6.424, 2.0, 19.81], [2.821, 8.972, 23.412], [2.405, 6.025, 12.589], [0.014, 1.973, 23.355], [5.288, 6.207, 14.504], [1.225, 10.528, 17.57], [8.751, 10.248, 19.056], [0.099, 3.557, 19.134], [2.493, 10.723, 21.6], [7.742, 10.724, 21.604], [5.262, 8.972, 23.365], [7.424, 4.543, 14.552], [9.641, 4.163, 14.746], [-0.126, 9.886, 14.959], [2.956, 1.156, 14.946], [7.65, 6.223, 13.094], [7.033, 8.712, 11.507], [3.633, 7.214, 17.915], [1.196, 1.984, 19.861], [5.906, 2.268, 15.605], [3.93, 3.989, 14.185], [5.018, 0.438, 15.27], [3.77, 4.288, 16.652], [10.25, 6.144, 14.031], [10.115, 7.596, 15.552], [5.875, 8.789, 15.17], [1.049, 1.47, 15.866], [4.301, 5.391, 12.451], [2.645, 6.145, 15.682], [3.13, 1.925, 12.929], [0.446, 6.109, 12.018]]}, "notes_on_the_results": {"known_limit": "Where our DFT code holds a lanthanide's 4f shell in the core, it uses pslibrary's PAW files with an added f projector. That projector was set by agreement with VASP, so a repeat in VASP isn't wholly independent. "}, "run_times": ["melt and quench of 2 cells with the learned potential PET-MAD, 64 runs (164 atoms): 2,110 to 5,670 s each on 4 vCPUs (AMD EPYC, Intel Xeon).", "r²SCAN relaxation in VASP, 128 runs (164 atoms): 1,532 to 10,243 s each on 16 vCPUs (AMD EPYC, Intel Xeon).", "HSE06 single point in VASP, 4 runs (164 atoms): 1,679 to 2,540 s each on 16 vCPUs (AMD EPYC, Intel Xeon)."]}